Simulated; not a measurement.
{"formula": "ZnNbF6", "space_group": "P312", "property": "refractive index and optical absorption", "method": {"name": "r²SCAN by independent particles, moved to HSE06's gap, without excitons, local fields, phonons or spin–orbit coupling", "program": "dft", "known_error": "We have no test on magnets, and in our tests on 54 other crystals with direct gaps over 1.2 eV, it missed the refractive index measured below the gap by 3% on average."}, "notes": ["The onsets share the error of HSE06's gap. In our one test on a magnet of a 4d or 5d metal HSE06's gap was about 2 eV wider than the measured one, and in 44 magnetic insulators of 3d metals it missed by 0.7 eV on average.", "The remaining notes are on the crystal's structure and ground state.", "r²SCAN can choose the wrong magnetic order, or give one to a crystal that really has none."], "caution": "Some of these results are doubtful; see the notes after them.", "values": {"refractive_index_at_long_wavelengths": 1.57, "electronic_permittivity": 2.48, "refractive_index_at_589_nm": 1.6, "refractive_index_at_589_nm_by_polarisation": {"across c": 1.6, "along c": 1.61}, "birefringence_at_long_wavelengths": 0.022, "birefringence_at_589_nm": 0.018, "abbe_number": null, "onset_of_direct_absorption_at_1_per_μm_eV": 2.4, "onset_above_band_gap_eV": 0.04, "onset_of_direct_absorption_at_10_per_μm_eV": 7.76, "direct_absorption_at_589_nm_per_μm": 0, "efficiency_of_an_ideal_solar_cell_0.5_μm_thick_by_direct_absorption_percent": 6.7}, "structure": {"cell": {"a": 4.984, "c": 4.822}, "sites": [["Zn", "1a", 0, 0, 0], ["Nb", "1d", "1/3", "2/3", 0.5], ["F", "6l", 0.027, 0.3389, 0.2513]], "relaxed_in": "r²SCAN", "starting_structure": "a calculated one from the Alexandria database"}, "ground_state": {"method": "r²SCAN", "program": "dft", "energy_above_hull_meV_per_atom": 29, "magnetic_order": "antiferromagnetic", "kind_of_order_is_decided_in_this_method": false}, "notes_on_the_results": {"notes": ["Every transition is moved up by 1.56 eV, which makes the least direct gap 2.40 eV, as in HSE06. The band gap in HSE06 is 2.35 eV, and without phonons nothing is absorbed between the two.", "The transition across r²SCAN's least direct gap is forbidden or nearly so: its Kane energy 2|p|²/m is under 0.01 eV. No transition at that point up to 3.0 eV higher has a mean Kane energy of 1 eV.", "The polarisations' onsets lie close together: their spread, from where one reaches 1 per μm to where all do, is 0.06 eV.", "Up to 9 eV, the mean ε₂, smoothed by 0.1 eV, has a peak of 2.7 at 8.7 eV.", "The mean index doesn't rise from 656 nm to 486, where it is 1.59 and 1.55, so it has no Abbe number.", "Sunlight (AM1.5G) offers 8.1 mA/cm² above the band gap of 2.35 eV, of which a film 500 nm thick on a mirror, with no reflection at its front, absorbs 3.6. With only the radiative loss of a perfect absorber with that gap, a film's efficiency would be 6.7%. That is as uncertain as the absorption near the edge.", "The shift exceeds the gap that it corrects, so the strength of the absorption near the edge is uncertain. Where that absorption is strong, the index is uncertain too, even at long wavelengths. In a magnet one shift for all transitions is crude, and those within an ion's own shell, which colour many such crystals, are missing. Its magnetic order, with its orbitals, has less symmetry than the given structure, and so adds to any difference between polarisations. Domains, or warmth, would average that part out.", "The order of its spins splits polarisations that the given structure makes alike, so the spread of the onsets is unsure, and the birefringence may owe something to that order.", "The remaining notes are on the crystal's structure and ground state.", "The magnetic order is undecided, since the lowest states are too close to rank with confidence.", "The gap depends on the order: in r²SCAN and on the same k-points, another state, with a net moment of 1.0 μB per formula unit, has a gap that is 0.17 eV narrower.", "In its magnetic order, a distortion strains the crystal by up to 3.0% and shifts atoms by up to 0.07 Å, which is averaged out in the structure that is given.", "Without a U, the gap in r²SCAN of a compound with moments on an open d shell can be several times too narrow."]}, "run_times": {"this_property": ["HSE06 single point with band energies (32 atoms, 18 k-points, bands at 4 k-points, spin-polarised): 63 s on 16 vCPUs (AMD EPYC).", "r²SCAN single point with independent-particle optics (32 atoms, 128 k-points, 245 bands, k·p interpolation between the k-points, spin-polarised): 2.7 min on 16 vCPUs (AMD EPYC).", "r²SCAN single point with independent-particle optics (32 atoms, 128 k-points, 1 k-point for the optics, 61 empty bands, spin-polarised): 4.3 min on 16 vCPUs (Intel Xeon).", "Together these used 2.1 vCPU-hours."]}}